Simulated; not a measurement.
{"formula": "Ca3Ni2Si4", "space_group": "C2/m", "property": "electric field gradients and quadrupole couplings", "method": {"name": "r²SCAN", "program": "our DFT code", "known_error": "In our tests on 74 crystals, 83 quadrupole couplings of various elements lay typically 10% from the measured ones, and within 25% four times in five, though small ones can be far off."}, "notes": ["The gradients are for atoms at rest. Vzz is the tensor's principal value of largest size. A coupling is the size of eQVzz/h, for the isotope's tabulated quadrupole moment Q (Stone, IAEA, INDC(NDS)-0833, 2021). A site's number counts its element's sites in the structure's order.", "The gradient at Ni is less sure than the known error says. In our repeats of gradients over 0.3 × 10²¹ V/m² that passed our other checks, our DFT code's and VASP's sizes differed by over a quarter at 17 of 48 sites of Ni and 12 of 44 of Ir, against 4% of all others."], "caution": "Some of these results are doubtful; see the notes after them.", "values": {"sites": {"Ca1": {"Vzz_1e21_V_per_m2": 2.4, "asymmetry": 0.47, "Vzz_axis": "at 82° to its shortest bond (to Si)", "isotope": "43Ca", "quadrupole_coupling_size_MHz": 2.36, "highest_NQR_line_MHz": 0.495}, "Ca2": {"Vzz_1e21_V_per_m2": 2.2, "asymmetry": 0.78, "Vzz_axis": "towards a neighbouring Si", "isotope": "43Ca", "quadrupole_coupling_size_MHz": 2.17, "highest_NQR_line_MHz": 0.435}, "Ni": {"Vzz_1e21_V_per_m2": 0.77, "asymmetry": 0.14, "isotope": "61Ni", "quadrupole_coupling_size_MHz": 3.02, "highest_NQR_line_MHz": 1.51}, "Si1": {"Vzz_1e21_V_per_m2": 3.7, "asymmetry": 0.23}, "Si2": {"Vzz_1e21_V_per_m2": 2.12, "asymmetry": 0.71}}}, "structure": {"cell": {"a": 10.918, "b": 3.862, "c": 8.576, "beta": 109.73}, "sites": [["Ca", "2a", 0, 0, 0], ["Ca", "4i", 0.399, 0, 0.316], ["Ni", "4i", 0.3194, 0, 0.6944], ["Si", "4i", 0.1595, 0, 0.4318], ["Si", "4i", 0.2768, 0, 0.9341]], "relaxed_in": "r²SCAN", "starting_structure": "a calculated one from the Alexandria database"}, "ground_state": {"method": "r²SCAN", "program": "our DFT code", "energy_above_hull_meV_per_atom": 68, "magnetic_order": "none"}, "notes_on_the_results": {"notes": ["At Ni, Si1 and Si2, a coarser mesh of k-points may change the gradient by up to a quarter, or by 0.04 × 10²¹ V/m² where it is small.", "The remaining notes are on the crystal's structure and ground state.", "The crystal's relaxation moved far from the starting structure.", "Another structure of this formula, one from Alexandria in space group C2/m too but with its atoms arranged differently, lies 25 meV per atom below the crystal."]}, "run_times": {"this_property": ["Our DFT code, r²SCAN single point with electric field gradients, 2 runs (9 atoms): 29 s (1,152 k-points) and 35 s (2,700 k-points) on 16 vCPUs (Intel Xeon)."]}}